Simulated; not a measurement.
{"formula": "Mn3O4", "space_group": "I4_1/amd", "property": "the gap and the moments in a hybrid functional", "method": {"name": "a hybrid functional, starting from the crystal as relaxed in r²SCAN+U (U = 1.7 eV on Mn)", "program": "dft", "settings": {"hybrid": "r2SCANh"}, "run_in": "r²SCANh", "as_run": ["The DFT code calculated the crystal as relaxed in r²SCAN+U, with no atom moved and in its magnetic order, in r²SCANh, which has 10% exact exchange at every range, with the rest of exchange and correlation from r²SCAN."], "in_general": "Bands and any moments are made self-consistent in the hybrid from the ground state's magnetic order, with atoms held and without spin–orbit coupling. The less a crystal screens, the more exact exchange it needs. In our tests against 125 nonmagnetic solids' measured gaps, HSE06 was mostly nearer where PBE0 gave under 5 eV, which averaged 0.5 too wide. PBE0 was nearer above. Beyond 6.5 eV both fell short. The DFT code gives the levels and the moments, and our own scripts find the band edges among them."}, "notes": ["The DFT code calculated the crystal as relaxed in r²SCAN+U, with no atom moved and in its magnetic order, in r²SCANh, which has 10% exact exchange at every range, with the rest of exchange and correlation from r²SCAN."], "values": {"band_gap_by_r²SCANh_in_eV": 2.18}, "structure": {"origin_choice": 2, "cell": {"a": 5.78, "c": 9.48}, "sites": [["Mn", "4a", 0, 0.75, 0.125], ["Mn", "8d", 0, 0, 0.5], ["O", "16h", 0, 0.0277, 0.258]], "relaxed_in": "r²SCAN+U (U = 1.7 eV on Mn)", "starting_structure": "a measured one from the Crystallography Open Database"}, "notes_on_the_results": {"notes": ["Band gap (r²SCANh): 2.18 eV, indirect, from a point near k = (0.38, 0.34, 0.49) to a point near k = (0.5, 0.5, 0.36). At their nearest, the two edges' k-points lie 0.24 Å⁻¹ apart. The least direct gap is 2.20 eV, at a point near k = (0.5, 0.5, 0.36). r²SCAN+U's own gap is 1.44 eV, and its least direct gap is 1.47 eV. Here k is in the reciprocal axes of the conventional cell.", "Moments in r²SCANh: Mn1 4.03 (4.03 before), Mn2 3.33 (3.35 before) μB, with a net moment of 0.00 μB per formula unit."]}, "run_times": {"this_calculation": ["r²SCANh single point with band energies (14 atoms, 4×4×4 k-mesh, bands at 4 k-points, spin-polarised): 2.6 min on 16 vCPUs (Intel Xeon)."]}}